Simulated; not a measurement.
{"formula": "PbFe3(PO4)(SO4)(OH)6", "space_group": "R3m", "property": "lattice thermal conductivity", "of": {"temperature_K": 300}, "method": {"name": "the phonons' Boltzmann equation with three-phonon, four-phonon and isotope scattering but none by spins, and wave-like tunnelling between branches, on forces from r²SCAN+U", "program": "The DFT code, and phono3py 4.13, with our own scripts for the force constants, the four-phonon rates and the isotopes' scattering", "known_error": "In our test of r²SCAN near 300 K on 44 crystals that are bonded in three dimensions, it lay typically 13% above single crystals' measured values and 50% above polycrystals', and one in ten was off by a factor of 2. None of those was a metal or a magnet, or held hydrogen. Our first tests had four-phonon rates from the quartic constants alone. With this record's method, on r²SCAN's or r²SCAN+rVV10's forces from the DFT code, 68 crystals' conductivities near 300 K lay a median of 12% above their measured values, and missed them by a factor of 1.3 on average. Most of those have no molecular ion."}, "notes": ["The conductivity is a mean over directions, for the perfect lattice as it is at 0 K, whether or not that survives to this temperature.", "The force constants were fitted to the forces in 28 randomly displaced supercells, with Born charges found by perturbation theory with PBEsol+U, on the crystal as relaxed in that, with a U of 3.5 eV on Fe.", "The strongest bonds set the cubic forces' share, which says little of a loosely held atom.", "The carriers' medians are weighted by the heat that each mode carries, and that of the free path needn't be the product of the other two. These medians follow whichever modes still carry the heat, so more scattering can raise them.", "Branches are counted from the lowest at each wavevector.", "The phonons' mesh has 225 wavevectors, and a listed mode's share of the heat is that of all its equivalent wavevectors together. The modes nearest Γ also stand for the longer waves that the mesh misses, so their shares, and those of the lowest frequencies, depend on the mesh. The four-phonon rates are sampled at random, so the lifetime and share of a mode that is scattered mostly that way can be far off.", "Tunnelling between branches is in the conductivity, and is left out of the shares of the heat and of the medians.", "Hydrogen's zero-point motion is large, and its effect on the force constants is left out. In our test, r²SCAN gave LiH 1.5 times its measured conductivity, and NaH 3 times a pressed pellet's.", "The heat capacity and the diffusivity too are the vibrations' alone.", "Wavevectors q are in the reciprocal axes of the conventional cell.", "The vibrations are calculated without spin–orbit coupling, which can shift them with such heavy atoms.", "The remaining notes are on the crystal's structure and ground state.", "In our tests on oxides, the gap in r²SCAN with a U missed measured ones by 0.5 eV on average, and was about as often too wide as too narrow.", "r²SCAN+U can choose the wrong magnetic order, or give one to a crystal that really has none."], "caution": "The crystal's structure or ground state is in some doubt; see the notes after the results.", "structure": {"cell": {"a": 7.317, "c": 16.776}, "sites": [["Pb", "3a", 0, 0, -0.0021], ["Fe", "9b", 0.164, 0.836, 0.8279], ["H", "9b", 0.1337, 0.8663, 0.556], ["H", "9b", 0.1978, 0.8022, 0.1083], ["P", "3a", 0, 0, 0.6843], ["S", "3a", 0, 0, 0.3091], ["O", "3a", 0, 0, 0.3967], ["O", "3a", 0, 0, 0.5937], ["O", "9b", 0.1144, 0.8856, 0.7172], ["O", "9b", 0.1264, 0.8736, 0.1303], ["O", "9b", 0.207, 0.793, 0.5357], ["O", "9b", 0.2229, 0.7771, 0.9461]], "relaxed_in": "r²SCAN+U (U = 2.5 eV on Fe)", "starting_structure": "a measured one from the Crystallography Open Database"}, "values": {"conductivity_W_per_m_K": 1.1, "conductivity_by_axis_W_per_m_K": {"a": 1.1, "b": 1.1, "c": 0.96}, "isotopically_pure_conductivity_W_per_m_K": 1.1, "conductivity_in_100_nm_grains_W_per_m_K": 1.0, "conductivity_by_axis_within_one_100_nm_grain_W_per_m_K": {"a": 1.1, "b": 1.1, "c": 0.92}, "frequency_below_which_heat_is_carried_in_100_nm_grains_cm-1": {"50%": 87, "90%": 278}, "percent_of_heat_by_the_lowest_three_branches_in_100_nm_grains": 23, "lattice_thermal_diffusivity_mm2_per_s": 0.43, "isochoric_heat_capacity_MJ_per_m3_K": 2.47, "heat_carriers": {"median_free_path_nm": null, "median_speed_km_per_s": 1.9, "median_lifetime_ps": null, "percent_of_heat_capacity_that_carries_half_the_heat": null}, "frequency_below_which_heat_is_carried_cm-1": {"50%": 86, "90%": 275}, "percent_of_heat_by_frequency_cm-1": {"0 to 50": 21, "50 to 100": 48, "100 to 150": 10, "150 to 200": 7, "200 to 250": 3, "250 to 300": 3, "300 to 350": 0, "350 to 400": 3, "over 400": 5}, "percent_of_heat_by_branch": {"1": 4, "2": 6, "3": 14, "4": 24, "5": 12, "6": 10, "7 to 78": 31}, "modes_that_carry_the_most_heat": [{"branch": 3, "at": "q = (0, 0, 1/3)", "equivalent_wavevectors": 2, "frequency_cm-1": 34, "speed_km_per_s": 4.9, "lifetime_ps": null, "percent_of_heat": null}, {"branch": 6, "at": "q = (1/5, 0, 0)", "equivalent_wavevectors": 6, "frequency_cm-1": 75, "speed_km_per_s": 5.0, "lifetime_ps": null, "percent_of_heat": null}, {"branch": 4, "at": "q = (2/5, 1/5, 1/3)", "equivalent_wavevectors": 12, "frequency_cm-1": 89, "speed_km_per_s": 2.4, "lifetime_ps": null, "percent_of_heat": null}, {"branch": 2, "at": "q = (1/5, 0, 0)", "equivalent_wavevectors": 6, "frequency_cm-1": 33, "speed_km_per_s": 2.8, "lifetime_ps": null, "percent_of_heat": null}, {"branch": 4, "at": "q = (1/5, 1/5, 1/3)", "equivalent_wavevectors": 12, "frequency_cm-1": 74, "speed_km_per_s": 2.7, "lifetime_ps": null, "percent_of_heat": null}, {"branch": 4, "at": "q = (1/5, 0, 1/3)", "equivalent_wavevectors": 6, "frequency_cm-1": 52, "speed_km_per_s": 3.0, "lifetime_ps": null, "percent_of_heat": null}, {"branch": 3, "at": "q = (0, 1/5, 1/3)", "equivalent_wavevectors": 6, "frequency_cm-1": 47, "speed_km_per_s": 2.7, "lifetime_ps": null, "percent_of_heat": null}, {"branch": 4, "at": "q = (2/5, 1/5, 0)", "equivalent_wavevectors": 12, "frequency_cm-1": 88, "speed_km_per_s": 2.3, "lifetime_ps": null, "percent_of_heat": null}], "heat_capacity_weighted_anharmonic_linewidth_percent_of_frequency": 3.8, "cubic_forces_at_classical_thermal_displacements_percent_of_harmonic": 15, "four_phonon_percent_of_heat_carrying_phonons_scattering": 20, "tunnelling_percent_of_conductivity": 33}, "ground_state": {"method": "r²SCAN+U", "program": "dft", "energy_above_hull_meV_per_atom": 0, "magnetic_order": "antiferromagnetic"}, "notes_on_the_results": {"notes": ["The isotopes' scattering is by Tamura's formula, with each atom's density of modes from our own sum over 12,820 wavevectors, in place of phono3py's widths.", "The four-phonon rates are our own sum of the golden rule. Beside the quartic constants, their amplitude has the cubic ones in second order, which cancel much of the quartic term where stiff bonds swing.", "Resonances, which the three-phonon rates already count, are subtracted from the four-phonon ones, and a rate that then falls below zero is set to zero.", "The forces are those of the antiferromagnetic state that was calculated, at 0 K. Its spins then have less symmetry than the crystal, so the fit averages the force constants over their domains, and misses the harmonic forces by 1.3%. Heat that the spins carry is left out, and so is their scattering of phonons. That scattering would lower the lattice's part, above all where the spins are disordered. In our test at 300 K, MnF₂, MnO and MnTe, and NiO and Fe₂O₃ with a U, came out at 0.7 to 1.4 times their measured conductivities, but Cr₂O₃ at 3.4 times.", "The mean conductivity may not be converged, since in the relaxation-time approximation it changes by 14% between a coarser mesh of phonons and this one.", "The conductivity along c may not be converged, since the mesh of phonons has no more wavevectors along c than the coarser one that checks it.", "The values along a and b are rough, since in the relaxation-time approximation they change by 23% between a coarser mesh of phonons and this one.", "In a piezoelectric crystal single modes' lifetimes are sensitive to the dynamical quadrupoles, which are left out. So the listed modes have no lifetimes or shares of the heat, and only the speed is given for the carriers.", "The conductivity would be 25% higher without four-phonon scattering, and 1% lower in the relaxation-time approximation.", "Our own correction for the longest sound waves, which phono3py's mesh samples poorly, gives 4% of the conductivity.", "The grains' walls are taken to scatter every phonon. The conductivity in grains includes 0.35 W/(m K) of tunnelling, which was calculated again with the walls' scattering added to the modes' widths. The values by axis within one grain include tunnelling.", "Tunnelling isn't calculated again for the mean values without four-phonon scattering and with one isotope of each element, but is held at 0.34 W/(m K).", "By the fitted force constants, the lowest optical mode at Γ is 32 cm⁻¹, moving the atoms mostly perpendicular to c, with 66% of its kinetic energy on Pb, 16% on O and 12% on Fe; and the lowest mode of the waves that double the cell, at q = (1/2, 0, 1/2), is 19 cm⁻¹, moving the atoms mostly perpendicular to c, with 95% of its kinetic energy on Pb. Under 40 cm⁻¹ the fit can be off by tens of cm⁻¹, and can hide a weak instability. A mode can be low because its atoms are heavy, so these shares needn't show which atom is held most loosely.", "A separate calculation of its harmonic spectrum, by frozen waves, found no imaginary mode at its own wavevectors.", "The remaining notes are on the crystal's structure and ground state.", "A non-collinear magnetic order, of which none was calculated, is likely to be lower.", "In its magnetic order, a distortion shifts atoms by up to 0.08 Å, which is averaged out in the structure that is given."]}, "run_times": {"this_property": ["Drawing of randomly displaced supercells: 4 s on 4 vCPUs (AMD EPYC).", "r²SCAN+U single point, 32 runs (spin-polarised): from 22 s (208 atoms, 1 k-point) to 2.0 min (260 atoms, 4 k-points) on 16 vCPUs (AMD EPYC), summing to 24 min.", "PBEsol+U single point (52 atoms, 24 k-points, spin-polarised): 31 s on 16 vCPUs (AMD EPYC).", "PBEsol+U relaxation, 2 runs (52 atoms, spin-polarised): 49 s (24 k-points, 8 steps) and 91 s (90 k-points, 2 steps) on 16 vCPUs (AMD EPYC).", "PBEsol+U single point with band energies, 2 runs (52 atoms, 90 k-points, spin-polarised): 72 s (bands at 14 k-points) and 2.3 min (bands at 88 k-points) on 16 vCPUs (AMD EPYC).", "PBEsol+U DFPT permittivity and Born charges with their ground state (52 atoms, 32 k-points, further k-points of its own for the field's response, spin-polarised): 3.1 min on 16 vCPUs (AMD EPYC).", "phono3py and our own script, phonon Boltzmann transport with three-phonon scattering and randomly sampled four-phonon processes, after a fit of force constants to given forces (26 atoms, 225 three-phonon q-points): 34 min on 16 vCPUs (AMD EPYC).", "Together these used 18 vCPU-hours."]}}